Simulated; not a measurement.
{"formula": "MoRh4Pt4", "space_group": "P1", "property": "electric field gradients and quadrupole couplings", "method": {"name": "r²SCAN", "program": "dft", "known_error": "These runs use's own PAW data, which differ from the ground state's."}, "notes": ["The gradients are for atoms at rest. Vzz is the tensor's principal value of largest size. A coupling is the size of eQVzz/h, for the isotope's tabulated quadrupole moment Q (Stone, IAEA, INDC(NDS)-0833, 2021). A site's number counts its element's sites in the structure's order.", "Spin–orbit coupling is left out, which can move the gradients at and beside Pt. In our tests it moved some heavy elements' by next to nothing, and Bi's in Bi₂Se₃ by over half."], "caution": "Some of these results are doubtful; see the notes after them.", "structure": {"cell": {"a": 4.751, "b": 4.757, "c": 6.105, "alpha": 82.68, "beta": 74.92, "gamma": 80.54}, "sites": [["Mo", "1a", 0, 0, 0], ["Rh", "1a", 0.1149, 0.2195, 0.5595], ["Rh", "1a", 0.6834, 0.3142, 0.3298], ["Rh", "1a", 0.7917, 0.5424, 0.8935], ["Rh", "1a", 0.8958, 0.7686, 0.4404], ["Pt", "1a", 0.2245, 0.4418, 0.1097], ["Pt", "1a", 0.3341, 0.6665, 0.6657], ["Pt", "1a", 0.4547, 0.8818, 0.2212], ["Pt", "1a", 0.565, 0.1018, 0.7741]], "relaxed_in": "r²SCAN", "starting_structure": "a calculated one from the Alexandria database"}, "values": {"sites": {"Mo": {"Vzz_1e21_V_per_m2": -1.21, "asymmetry": 0.34, "isotope": "95Mo", "quadrupole_coupling_size_MHz": 0.645, "highest_NQR_line_MHz": 0.189}, "Rh1": {"Vzz_1e21_V_per_m2": 1.06, "asymmetry": 0.36}, "Rh2": {"Vzz_1e21_V_per_m2": 0.91, "asymmetry": 0.98}, "Rh3": {"Vzz_1e21_V_per_m2": -0.28, "asymmetry": 0.3}, "Rh4": {"Vzz_1e21_V_per_m2": -1.79, "asymmetry": 0.77}, "Pt1": {"Vzz_1e21_V_per_m2": -2.09, "asymmetry": 0.75, "Vzz_axis": "along its bonds to Pt and Rh"}, "Pt2": {"Vzz_1e21_V_per_m2": -2.45, "asymmetry": 0.98}, "Pt3": {"Vzz_1e21_V_per_m2": -2.28, "asymmetry": 0.86, "Vzz_axis": "at 31° to its shortest bond (to Rh)"}, "Pt4": {"Vzz_1e21_V_per_m2": -2.5, "asymmetry": 0.31, "Vzz_axis": "at 73° to its shortest bond (to Rh)"}}}, "ground_state": {"method": "r²SCAN", "program": "dft", "energy_above_hull_meV_per_atom": 39, "magnetic_order": "none"}, "notes_on_the_results": {"notes": ["By Löwdin's projections in the DFT code, Pt2's d orbitals hold 8.87 electrons, and dxy + dx²−y² − (dxz + dyz)/2 − dz² is −0.02, with z along the axis of Vzz; Pt3's d orbitals hold 8.87 electrons, and dxy + dx²−y² − (dxz + dyz)/2 − dz² is −0.06, with z along the axis of Vzz; Pt4's d orbitals hold 8.87 electrons, and dxy + dx²−y² − (dxz + dyz)/2 − dz² is −0.06, with z along the axis of Vzz. These counts move charge from anions to cations, so they compare only between sites with like neighbours, and to about 0.03 electron. A positive imbalance makes Vzz more positive, but uneven p orbitals, which aren't counted, often outweigh it.", "The gradient at Pt1, Pt2, Pt3 and Pt4 is what is left of large parts that cancel.", "At Mo, Rh1, Rh2, Rh3 and Rh4, a coarser mesh of k-points may change the gradient by up to a quarter, or by 0.04 × 10²¹ V/m² where it is small.", "We haven't compared a gradient at Pt1, Pt2, Pt3 and Pt4 with measurement, so the known error doesn't cover it.", "Where the asymmetry is near 1, Vzz's sign and axis say little.", "The remaining notes are on the crystal's structure and ground state.", "Another structure of this formula, one built by analogy with a form of MoPd₄Pt₄, in space group I4/mmm, lies 30 meV per atom below the crystal."]}, "run_times": {"this_property": ["r²SCAN single point with electric field gradients (9 atoms, 3,332 k-points): 3.8 min on 16 vCPUs (Intel Xeon).", "r²SCAN single point with electric field gradients on a coarser k-mesh as a check (9 atoms, 1,540 k-points): 2.6 min on 16 vCPUs (Intel Xeon).", "r²SCAN single point (9 atoms, 756 k-points): 55 s on 16 vCPUs (AMD EPYC).", "Together these used 1.9 vCPU-hours."]}}